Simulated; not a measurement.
{"formula": "Mg5CdO6", "space_group": "C2/m", "property": "elastic stiffness", "method": {"name": "r²SCAN, from the stresses under strains of about 1% with the atoms relaxed, at 0 K", "program": "dft", "known_error": "In our tests of r²SCAN on semiconductors and insulators without moments, the bulk modulus was typically 6% from the measured one (167 crystals), and the shear modulus 4%, mostly too high (57)."}, "notes": ["The constants are the independent ones, in Voigt's notation, with x along a and y in the plane of a and b.", "The first three moduli are a polycrystal's, as Hill's means of Reuss's and Voigt's bounds, and they give the sound speeds and the Debye temperature. The hydrostatic bulk modulus is a single crystal's, in the limit of zero pressure. The minimum conductivity is Cahill's estimate of what vibrations alone would carry in the same solid fully disordered, at high temperature, and isn't the crystal's.", "An elastically stable crystal can still have unstable vibrations.", "The remaining notes are on the crystal's structure and ground state.", "The gap in r²SCAN is typically 20 to 30% too narrow, by our tests."], "values": {"bulk_modulus_GPa": 161, "shear_modulus_GPa": 108, "young_modulus_GPa": 265, "poisson_ratio": 0.23, "elastically_stable": true, "elastic_constants_GPa": {"C11": 316, "C12": 91.7, "C13": 77.7, "C22": 316, "C23": 75.0, "C33": 329, "C44": 97.7, "C55": 102, "C66": 112, "C15": 18.0, "C25": -17.6, "C35": -1.5, "C46": -17.5}, "density_g_per_cm3": 4.56, "hydrostatic_bulk_modulus_GPa": 161, "bulk_modulus_bounds_GPa": [161, 161], "shear_modulus_bounds_GPa": [107, 110], "universal_anisotropy_index": 0.16, "bulk_over_shear_modulus": 1.49, "young_moduli_along_x_y_z_GPa": [274, 276, 301], "linear_compressibilities_along_x_y_z_per_TPa": [2.05, 2.08, 2.08], "longitudinal_sound_speed_km_per_s": 8.18, "transverse_sound_speed_km_per_s": 4.87, "mean_sound_speed_km_per_s": 5.39, "debye_temperature_K": 745, "minimum_lattice_thermal_conductivity_W_per_m_K": 2.1}, "structure": {"cell": {"a": 5.284, "b": 9.145, "c": 5.275, "beta": 109.63}, "sites": [["Mg", "2a", 0, 0, 0], ["Mg", "4g", 0, 0.3331, 0], ["Mg", "4h", 0, 0.1675, 0.5], ["Cd", "2d", 0, 0.5, 0.5], ["O", "4i", 0.2371, 0, 0.7657], ["O", "8j", 0.2373, 0.1761, 0.2434]], "relaxed_in": "r²SCAN", "starting_structure": "a calculated one from the Alexandria database"}, "ground_state": {"method": "r²SCAN", "program": "dft", "energy_above_hull_meV_per_atom": 55, "magnetic_order": "none"}, "run_times": {"this_property": ["r²SCAN relaxation in a fixed cell for the elastic constants, 8 runs (12 atoms, 180 k-points): from 9 s (4 steps) to 18 s (3 steps) on 16 vCPUs (AMD EPYC), summing to 94 s."]}}